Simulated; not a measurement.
{"formula": "Pt6CuSb", "space_group": "P4/mmm", "property": "Mössbauer parameters", "of": {"nucleus": "121Sb"}, "method": {"name": "r²SCAN", "program": "dft", "known_error": "In our tests its isomer shifts missed 16 measured ones by 0.5 mm/s on average, and its quadrupole couplings missed 83 measured ones of various elements, three of them Sb's, by 10% in the median."}, "notes": ["The parameters are for atoms at rest. Velocities are for the γ ray of 37.13 keV. The coupling is eQVzz, for the ground level's tabulated quadrupole moment Q of −543 mb (Stone, IAEA, INDC(NDS)-0833, 2021).", "The isomer shift is against InSb, from the density at the nucleus by a straight line that is fitted to the measured shifts of 16 sites. In our tests that line put InSb itself at +0.47 mm/s, and not at zero. How well it ranks similar crystals hasn't been tested.", "Spin–orbit coupling is left out, which can move the gradients at and beside Pt and Sb. In our tests it moved some heavy elements' by next to nothing, and Bi's in Bi₂Se₃ by over half."], "structure": {"cell": {"a": 3.942, "c": 7.978}, "sites": [["Pt", "1a", 0, 0, 0], ["Pt", "1b", 0, 0, 0.5], ["Pt", "4i", 0, 0.5, 0.2373], ["Cu", "1c", 0.5, 0.5, 0], ["Sb", "1d", 0.5, 0.5, 0.5]], "relaxed_in": "r²SCAN", "starting_structure": "a calculated one from the Alexandria database"}, "values": {"sites": {"Sb": {"isomer_shift_mm_per_s": -0.3, "quadrupole_coupling_mm_per_s": -1.52, "Vzz_1e21_V_per_m2": 3.47, "asymmetry": 0, "Vzz_axis": "along c"}}}, "ground_state": {"method": "r²SCAN", "program": "dft", "energy_above_hull_meV_per_atom": 41, "magnetic_order": "none"}, "notes_on_the_results": {"notes": ["By Löwdin's projections, Sb's valence shell holds 1.72 s and 3.08 p electrons, of which the p orbital along the axis of Vzz holds 1.02 electrons, and the two across it 1.03 each on average. These counts move charge from anions to cations, so they compare only between sites with like neighbours, and to about 0.03 electron. In our tests an imbalance of under 0.2 electron followed the gradient poorly. In a few test crystals an s electron was worth about −19 mm/s of shift, and a p electron +1."]}, "run_times": {"this_property": ["r²SCAN single point with electric field gradients (8 atoms, 3,150 k-points): 17 s on 16 vCPUs (AMD EPYC).", "r²SCAN single point with electric field gradients (8 atoms, 1,536 k-points): 35 s on 4 vCPUs (Intel Xeon).", "r²SCAN single point (8 atoms, 810 k-points): 34 s on 4 vCPUs (Intel Xeon).", "Together these used 9.1 vCPU-minutes."]}}